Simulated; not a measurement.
{"formula": "GaSnO2", "space_group": "R-3m", "property": "orbital make-up of the electronic states", "method": {"name": "r²SCAN, with Löwdin's projections of the states", "program": "our DFT code", "known_error": "In our tests on 61 crystals, our DFT code and VASP agreed within 0.05 eV on a centre and 1 point on a share nine times in ten, but another choice of orbitals often changes a share by 10 to 60% of itself, and typically moves a centre by 0.1 eV, or by 0.3 for an early metal's d and 0.7 for a metal's p."}, "notes": ["Our DFT code projects the states on free atoms' orbitals, made orthogonal by Löwdin's method, and our own script averages over energy, so counts and shares are approximate.", "A shell's centre is the mean energy of the middle 80% of its filled states, over all its element's atoms, and its marks are the means around their 10% and 90% points. Its count includes its share of the bonds, so a formally empty shell has one too.", "What a shell has below the lowest energy that is counted, as in the 2s bands of N, O and F, is left out, so its count can be short.", "Energies are from the Fermi level, and states are counted down to −12 eV, or −17 for Ga 4s and Sn 5s. A shell may have gaps between its marks, so its centre is a mean and needn't be a level. Weight in a distant band can pull a mark far out, and the centre too.", "Densities of states are of both spins, and are converged to about 5%, except beside narrow peaks and in dips. Those at the Fermi level are averaged over about 0.1 eV, so beside a steep edge they take in its tail.", "The rest of the states lies in shells that aren't named, such as most elements' outer s, or in no orbital, as between the atoms.", "These states are calculated without spin–orbit coupling, which would split Sn 5p."], "structure": {"cell": {"a": 3.046, "c": 19.797}, "sites": [["Ga", "3a", 0, 0, 0], ["Sn", "3b", 0, 0, 0.5], ["O", "6c", 0, 0, 0.3836]], "relaxed_in": "r²SCAN", "starting_structure": "a calculated one from the Alexandria database"}, "values": {"filled_shells": {"Ga 4s": {"electrons_per_atom": 0.5, "centre_eV": -7.89, "lower_mark_eV": -8.6, "upper_mark_eV": -5.9}, "Ga 4p": {"electrons_per_atom": 0.7, "centre_eV": -5.76, "lower_mark_eV": -7.6, "upper_mark_eV": -4.0}, "Sn 5s": {"electrons_per_atom": 1.4, "centre_eV": -6.73, "lower_mark_eV": -10.7, "upper_mark_eV": -1.0}, "Sn 5p": {"electrons_per_atom": 1.9, "centre_eV": -4.73, "lower_mark_eV": -9.1, "upper_mark_eV": -1.1}, "O 2p": {"electrons_per_atom": 4.9, "centre_eV": -4.93, "lower_mark_eV": -7.9, "upper_mark_eV": -3.0}}, "states_at_the_fermi_level_per_eV_per_atom": 0.1, "mean_states_per_eV_per_atom_in_ranges_from_the_fermi_level": {"−1.5 to 0 eV": 0.12, "−0.3 to 0 eV": 0.1, "0 to 0.3 eV": 0.1, "0 to 1.5 eV": 0.11}, "shares_at_the_fermi_level_percent": {"Sn 5p": 47, "Sn 5s": 31, "O 2p": 13, "Ga 4s": 2, "Ga 4p": 1, "the rest": 6}, "states_at_the_fermi_level_per_eV_per_atom_of_its_element": {"Ga 4s": 0.007, "Ga 4p": 0.005, "Sn 5s": 0.13, "Sn 5p": 0.19, "O 2p": 0.027}}, "ground_state": {"method": "r²SCAN", "program": "our DFT code", "energy_above_hull_meV_per_atom": 131, "magnetic_order": "none"}, "notes_on_the_results": {"notes": ["Within 1.5 eV of the Fermi level the density of states, per eV and atom and averaged over about 0.1 eV, is highest (0.20) at the lower end of that range. Within 1.5 eV of the Fermi level it is lowest (0.10) at +0.05 eV."]}, "run_times": {"this_property": ["Our DFT code, r²SCAN single point with density of states (4 atoms, 14×14×14 k-mesh, 25×25×25 k-mesh for the density of states): 14 s on 16 vCPUs (AMD EPYC)."]}}